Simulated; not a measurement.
{"formula": "InGeS3", "space_group": "C2/m", "property": "band gap", "method": {"name": "HSE06, without phonons or spin–orbit coupling, but for the values that name the coupling", "program": "dft", "known_error": "In our tests on 150 semiconductors to which it gave 1 to 4 eV, HSE06 missed the measured gap by 0.3 eV on average, and was up to about 1 eV too narrow in ionic ones."}, "notes": ["HSE06's band edges were sought on its k-mesh, at points where the ground state's bands lie at or near their edges, and where its own levels pointed to a narrower gap. So a place that symmetry doesn't fix is usually taken from those bands, and is only rough.", "Coordinates of k are in the reciprocal axes of the conventional cell."], "caution": "The crystal's structure or ground state is in some doubt; see the notes after the results.", "values": {"band_gap_eV": 1.41, "gap_type": "indirect", "valence_top_at": "near k = (0, 0.16, 0)", "conduction_bottom_at": "near k = (0.53, 0, −0.19)", "least_direct_gap_eV": 1.71, "least_direct_gap_at": "near k = (0.44, 0, −0.25)", "band_gap_with_spin_orbit_eV": 1.41}, "structure": {"cell": {"a": 12.357, "b": 3.628, "c": 10.1, "beta": 90.83}, "sites": [["In", "4i", 0.0955, 0, 0.4294], ["Ge", "4i", 0.3999, 0, 0.201], ["S", "4i", 0.1456, 0, 0.9227], ["S", "4i", 0.3097, 0, 0.3903], ["S", "4i", 0.4227, 0, 0.7581]], "relaxed_in": "r²SCAN+rVV10", "starting_structure": "a calculated one from the Alexandria database"}, "ground_state": {"method": "r²SCAN+rVV10", "program": "dft", "energy_above_hull_meV_per_atom": 87, "band_gap_eV": 0.92, "magnetic_order": "none"}, "notes_on_the_results": {"notes": ["Spin–orbit coupling doesn't change the gap in r²SCAN on this structure, and so is taken not to change HSE06's.", "The remaining notes are on the crystal's structure and ground state.", "The crystal lies 87 meV per atom above another structure of this formula, one from our own calculations in space group R-3."]}, "run_times": {"this_property": ["HSE06 single point with band energies (10 atoms, 96 k-points, bands at 6 k-points): 36 s on 16 vCPUs (AMD EPYC).", "r²SCAN single point, 2 runs (10 atoms): 7 s (60 k-points) and 12 s (160 k-points) on 4 vCPUs (AMD EPYC).", "r²SCAN single point with band energies (10 atoms, 60 k-points, bands at 106 k-points): 8 s on 16 vCPUs (AMD EPYC).", "r²SCAN single point with band energies, 2 runs (10 atoms, 60 k-points): 12 s (bands at 22 k-points) and 14 s (bands at 26 k-points) on 4 vCPUs (AMD EPYC).", "r²SCAN+SOC single point with band energies (10 atoms, 60 k-points, with a search for the band edges over many further k-points): 15 s on 16 vCPUs (AMD EPYC).", "Together these used 19 vCPU-minutes.", "Of these, the runs added for a study of the band edges with spin–orbit coupling (methods run: r²SCAN, r²SCAN+SOC) used 9.1 vCPU-minutes.", "A calculation may also rest on runs that weren't added for it."]}}